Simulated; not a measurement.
{"formula": "Ni15GaAl4", "space_group": "P4/mmm", "property": "magnetic ground state among collinear orders", "method": {"name": "r²SCAN", "program": "dft", "known_error": "On metals of V to Ni other than oxides and halides in our tests, it told rightly whether a magnet has a net moment or is an antiferromagnet in 82 of 96, made strong magnets' net moments 14% too large on average, and gave moments to 13 of 22 that have no magnetic order. Its competing phases and elements may have used any of our builds. Put on one zero, their energies agreed within 0.13 meV per atom in nine of ten, but about one magnetic run in fifty ended in another state."}, "notes": ["The moments are spins alone, and a site's is that within a sphere whose radius is about 0.4 of its atom's shortest bond.", "A label such as Ni1 counts that element's sites, in the structure's order.", "Moments that are too large can reverse the polarisation's sign, as they do in iron.", "In our tests r²SCAN made most magnetic metals' net moments too large, a few by over half. A weak moment can be several times too large, and even a large one may not be real."], "caution": "Some of these results are doubtful; see the notes after them.", "values": {"magnetic_order": "ferromagnetic", "kind_of_order_is_decided_in_this_method": true, "net_moment_μB_per_formula_unit": 4.54, "magnetisation_T": 0.24, "site_moments_μB": {"Ni1": 0.36, "Ni2": 0.36, "Ni3": 0.37, "Ni4": 0.36, "Ni5": 0.37, "Ni6": 0.36, "Al1": -0.03, "Al2": -0.03}, "spin_polarisation_at_fermi_level_percent": -60, "list_of_orders": [{"order": "parallel spins", "energy_meV_per_magnetic_atom": 0}, {"order": "spins opposed in all of the Ni3–Ni4 pairs at 3.52 Å (0.4 μB on only 73% of the Ni)", "energy_meV_per_magnetic_atom": 9.8}, {"order": "no moments", "energy_meV_per_magnetic_atom": 27}]}, "structure": {"cell": {"a": 3.53, "c": 17.629}, "sites": [["Ni", "1a", 0, 0, 0], ["Ni", "2e", 0, 0.5, 0.5], ["Ni", "2g", 0, 0, 0.2003], ["Ni", "2g", 0, 0, 0.4002], ["Ni", "4i", 0, 0.5, 0.1006], ["Ni", "4i", 0, 0.5, 0.3003], ["Ga", "1c", 0.5, 0.5, 0], ["Al", "2h", 0.5, 0.5, 0.2004], ["Al", "2h", 0.5, 0.5, 0.4002]], "relaxed_in": "r²SCAN", "starting_structure": "a calculated one from the Alexandria database"}, "ground_state": {"method": "r²SCAN", "program": "dft", "energy_above_hull_meV_per_atom": 0}, "notes_on_the_results": {"notes": ["By their coarse meshes of k-points, the list's energies can be several meV off.", "The polarisation is averaged over about 0.1 eV, and is negative since it favours the minority spin.", "This is the lowest state found from 45 collinear starts. The list's distances and energies, per Ni, are from rougher runs with fewer k-points, on the structure relaxed from parallel spins. With the two compared states relaxed and with the full k-points, the best other state lies 10.1 meV per Ni higher."]}}